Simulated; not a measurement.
{"formula": "MgTiIrAl", "space_group": "F-43m", "property": "large polarons", "method": {"name": "r²SCAN, by Fröhlich's model and Feynman's solution of it, from the band masses, the Born charges and the vibrations at Γ", "program": "dft", "known_error": "In our tests on six simple semiconductors and halides, the electrons' coupling lay within 20% of the value that follows from measurements in five (listed by Devreese, arXiv:cond-mat/0004497) and was half of it in CuCl (whose measured phonon we took from memory), and holes, edges of d or f bands and compounds of Pb, Bi or Po weren't tested."}, "notes": ["Spin–orbit coupling is left out. Where an edge is made of the levels of Ir, other than s levels, it can change that carrier's mass severalfold, and the other values change with the mass.", "Masses are in electron masses, at the polar phonons' energy from each band edge, and α is the Fröhlich coupling. The model leaves out short-range forces, which can trap a carrier whatever its α.", "The remaining notes are on the crystal's structure and ground state.", "In an intermetallic compound, boride, carbide or silicide of a transition metal, the gap in r²SCAN can be too wide as well as too narrow."], "caution": "Some of these results are doubtful; see the notes after them.", "values": {"electron_frohlich_coupling": 0.502, "electron_polaron_binding_meV": 15, "electron_polaron_mass_m_e": 0.94, "hole_frohlich_coupling": 0.527, "hole_polaron_binding_meV": 16, "hole_polaron_mass_m_e": 1.1, "mean_longitudinal_polar_phonon_meV": 30}, "structure": {"cell": {"a": 6.215}, "sites": [["Mg", "4a", 0, 0, 0], ["Ti", "4c", 0.25, 0.25, 0.25], ["Ir", "4b", 0.5, 0.5, 0.5], ["Al", "4d", 0.75, 0.75, 0.75]], "relaxed_in": "r²SCAN", "starting_structure": "a calculated one from the Open Quantum Materials Database"}, "ground_state": {"method": "r²SCAN", "program": "dft", "energy_above_hull_meV_per_atom": 7, "magnetic_order": "none"}, "notes_on_the_results": {"notes": ["ε∞ is 18.96 and ε₀ is 36.4, and 1/ε∞ − 1/ε₀, as a mean over directions, is 0.0253. The longitudinal polar modes that screen most lie at about 30 meV.", "Electrons, at X: the conductivity mass is 0.87, and α uses ⟨√m⟩² = 0.87. Summed over the polar modes, α is 0.50, and with a mean phonon of 30 meV the length √(ħ/2mω) is 12.1 Å. The polaron is bound by 15.1 meV, and its mass is 0.94.", "Holes, at L: the conductivity mass is 1.0, and α uses ⟨√m⟩² = 0.95, over 2 bands. Summed over the polar modes, α is 0.53, and with a mean phonon of 30 meV the length √(ħ/2mω) is 11.6 Å. The polaron is bound by 15.8 meV, and its mass is 1.1. By direction and band, the masses run from about 0.45 to 1.7 or more, so one mass stands for them only roughly.", "With so narrow a calculated gap, ε∞ and a light band's mass can be far off, and the polarons' values with them."]}, "run_times": {"this_property": ["r²SCAN DFPT Γ-point phonons, permittivity and Born charges with their ground state (4 atoms, 7×7×7 k-mesh, further k-points of its own for the field's response): 17 s on 4 vCPUs (Intel Xeon).", "r²SCAN single point with band energies, 3 runs (4 atoms, 6×6×6 k-mesh): from 4 s (bands at 10 k-points) to 6 s (bands at 35 k-points) on 4 vCPUs (AMD EPYC), summing to 16 s.", "Together these used 2.2 vCPU-minutes."]}}